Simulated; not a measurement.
{"formula": "KCu2ICl2", "space_group": "P2_1/m", "property": "spin–orbit splittings at the band edges", "method": {"name": "r²SCAN with spin–orbit coupling", "program": "dft", "known_error": "In our tests on 11 semiconductors with no atom heavier than tellurium, r²SCAN's split-off energies were typically 5% under the measured ones (in Carrier and Wei, arXiv:cond-mat/0403409), while its gaps are usually too narrow, and its spin splittings have had only one test against measurement (Sakano et al., arXiv:1205.3005)."}, "notes": ["The bands, and so the gap, were made self-consistent with spin–orbit coupling, with no atom moved.", "The crystal has an inversion, which with time reversal keeps every level twofold, so no band's spins are split.", "The remaining notes are on the crystal's structure and ground state.", "r²SCAN binds monovalent Cu in halides too weakly against divalent Cu and the metal, by 0.3 to 0.5 eV for each Cu atom in our tests against measurement. So it makes the real CuCl, CuBr and CuI unstable, and halides with less Cu too stable.", "r²SCAN+rVV10 puts Cu's and Ag's filled d levels too high, so such a compound's gap is typically 1 to 2 eV too narrow, and can close."], "values": {"r²SCAN_gap_without_the_coupling_eV": 2.52, "r²SCAN_gap_with_the_coupling_eV": 2.46, "valence_top_at": "Γ", "conduction_bottom_at": "Γ", "valence_spin_splitting_meV": 0, "valence_spin_splitting_coefficient_α_eV_Å": 0, "conduction_spin_splitting_meV": 0, "conduction_spin_splitting_coefficient_α_eV_Å": 0}, "structure": {"cell": {"a": 7.237, "b": 5.15, "c": 8.441, "beta": 111.22}, "sites": [["K", "2e", 0.1745, 0.25, 0.3723], ["Cu", "4f", 0.3899, 0.5008, 0.8448], ["I", "2e", 0.7325, 0.25, 0.9323], ["Cl", "2e", 0.1018, 0.25, 0.7094], ["Cl", "2e", 0.61, 0.25, 0.3898]], "relaxed_in": "r²SCAN+rVV10", "starting_structure": "a calculated one, made by putting other elements into a structure from the Materials Project or the Crystallography Open Database and relaxing it with the learned potential PET-OMat"}, "ground_state": {"method": "r²SCAN+rVV10", "program": "dft", "energy_above_hull_meV_per_atom": 4, "magnetic_order": "none"}, "notes_on_the_results": {"notes": ["Without the coupling, neither edge is a threefold level that lies clear of the other bands, so no split-off energy is given."]}, "run_times": {"this_property": ["r²SCAN single point, 2 runs (12 atoms): 17 s (36 k-points) and 39 s (144 k-points) on 4 vCPUs (Intel Xeon).", "r²SCAN single point with band energies (12 atoms, 36 k-points, bands at 92 k-points): 7 s on 16 vCPUs (AMD EPYC).", "r²SCAN single point with band energies (12 atoms, 36 k-points, bands at 19 k-points): 19 s on 4 vCPUs (Intel Xeon).", "r²SCAN+SOC single point with band energies (12 atoms, 36 k-points, with a search for the band edges over many further k-points): 20 s on 16 vCPUs (Intel Xeon).", "Together these used 12 vCPU-minutes."]}}